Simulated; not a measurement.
{"formula": "RuTe2", "space_group": "Pnnm", "property": "point defect", "of": {"defect": "Te vacancy"}, "method": {"name": "HSE06 supercell at one k-point, with the atoms held where r²SCAN left them after a search in PBEsol, and corrected for its size, with a higher spin's energy counted from its closed shell's by a second code", "program": "VASP 6.6.1, with our DFT code for the band gap and the permittivities, our DFT code for the step to the valence-band top, our DFT code for the energy of a higher spin against its closed shell, and pydefect 0.10.1 for the correction", "known_error": "Seven anion vacancies' levels were 0.5 eV from measured ones on average. Any check of this hybrid's levels against measurement, here or in the notes, used r²SCAN's step from the supercell's highest filled level to the valence-band top. None was repeated with the hybrid's own step, which is used here. That step is calculated in our DFT code, and is taken to be the same in VASP. None of those checks against measurement had a state whose energy was counted from its closed shell's by a second code, as one is here."}, "notes": ["Charges from +2 to −4 were calculated, in a supercell of 48 atoms whose images lie 10.7 Å apart. There, at one mean-value k-point, away from Γ, VASP relaxed 22 defect structures with PBEsol, and then, with r²SCAN, the best at each charge that the defect held. A relaxation stops, often at its first step in the second functional, once it is predicted to gain under 4 meV more in the first or 8 meV in the second, and that gain is counted. One that runs out of steps may have up to 50 meV left. The size correction (after Kumagai and Oba) uses a static permittivity of 19 to 28 by axis."], "caution": "Some of these results are doubtful; see the notes after them.", "structure": {"cell": {"a": 5.334, "b": 6.441, "c": 4.039}, "sites": [["Ru", "2a", 0, 0, 0], ["Te", "4g", 0.2196, 0.3671, 0]], "relaxed_in": "r²SCAN", "starting_structure": "a measured one from the Crystallography Open Database"}, "values": {"host_band_gap_eV": 1.08, "stable_charges": [0, -1, -2], "transition_levels": [{"charges": "0/-1", "above_valence_band_eV": null, "below_conduction_band_eV": null}, {"charges": "-1/-2", "above_valence_band_eV": 0.63, "below_conduction_band_eV": 0.45}]}, "ground_state": {"method": "r²SCAN", "program": "our DFT code", "energy_above_hull_meV_per_atom": 0, "magnetic_order": "none"}, "notes_on_the_results": {"notes": ["VASP then ran HSE06 on five of the defect's structures and on the perfect cell, with the atoms held. Those are the states that were stable in r²SCAN or might become so, and the hybrid hasn't tested any other charge. The valence-band top is the perfect cell's highest level, moved by HSE06's own step from its k-point to the true top, and the gap of 1.1 eV is HSE06's by our DFT code. These values leave out spin–orbit coupling, which narrows the ground state's gap by 0.06 eV. The step from the perfect cell's highest filled level to the valence-band top is 0.47 eV, by two HSE06 runs in our DFT code on r²SCAN's structures: the perfect supercell at its one k-point, and the crystal's own cell on a k-mesh. Having only one k-point shifts that level, usually downwards through the exact exchange, and counting the step from it cancels that error.", "A carrier that is widely spread in r²SCAN isn't shown to be localised in the hybrid. In so small a cell its exchange with itself and the size correction then make its level too deep, so that isn't settled. In our tests such acceptors came out 0.15 to 0.35 eV deeper than measured.", "As the Fermi level rises through the gap, the defect's charge goes from 0 to −1, then −2. (0/−1) isn't settled, and came out 0.41 eV above the valence-band top and 0.66 eV below the conduction-band bottom. (−1/−2) lies 0.63 eV above the valence-band top and 0.45 eV below the conduction-band bottom. No positive state was found to be stable in the gap (though the crossing (+2/0) lies only 0.28 eV inside the valence band).", "Counting from the valence-band top, the study from r²SCAN's energies, in the same gap, has (0/−1) not settled; (−1/−2) at 0.67 eV.", "At a charge of 0, its 3 nearest Ru (at first 2.65 Å away) move about 0.1 Å outwards, and its nearest Te (at first 2.90 Å away) moves about 0.3 Å inwards. At a charge of −1, with one unpaired electron and 39% of the atoms' spin on one Ru, its 3 nearest Ru (at first 2.65 Å away) move about 0.05 Å outwards, and its nearest Te (at first 2.90 Å away) moves about 0.3 Å inwards. At a charge of −2, with two unpaired electrons and 64% of the atoms' spin on three Ru, its 3 nearest Ru (at first 2.65 Å away) move about 0.1 Å outwards, and its nearest Te (at first 2.90 Å away) moves about 0.3 Å inwards.", "Where a closed shell's last filled and first empty orbitals lay close in energy and were at least partly localised, our DFT code relaxed it in r²SCAN both without spin and as a triplet. For the charge of +2, where they lay 0.27 eV apart, the triplet puts a hole into the valence band, and so isn't counted as a state of the defect; its total energy is 0.05 eV higher than the closed shell's. With the true, wider gap the defect might hold such a triplet, so the spin at +2 is unsure in r²SCAN. For the charge of −2, where they lay 0.29 eV apart, the triplet lies 0.30 eV higher than the closed shell once the spread carriers have moved with the band edges (0.04 eV higher before). So the spin at −2 is unsure in r²SCAN. Our DFT code then ran HSE06 on both spins, each held at its own structure in r²SCAN. The higher spin's energy is VASP's for the closed shell plus our DFT code's difference, and its atoms' spins are our DFT code's, by Hirshfeld's partition. In HSE06 the triplet at +2 puts a carrier into a band. At the closed shell's structure instead, the triplet puts a carrier into a band. In HSE06 the triplet at −2 is 0.08 eV lower than the closed shell, and takes its place. That is too near for HSE06 to settle the spin. At the closed shell's structure instead, the triplet lies 0.06 eV lower than the closed shell. No state with opposed spins and no net moment was sought.", "Each charge's spin was chosen at a k-point that splits degenerate levels, and in PBEsol unless another came close there or a triplet was run as above, so a higher one may be the true one.", "The remaining notes are on the crystal's structure and ground state.", "Without spin–orbit coupling, a narrow gap in r²SCAN of a compound of Sb, Te, Hg or Tl can be too wide as well as too narrow."]}, "run_times": {"this_property": ["Our DFT code, r²SCAN single point (6 atoms, 72 k-points): 5 s on 4 vCPUs (Intel Xeon 6975P-C).", "Our DFT code, HSE06 single point with band energies (6 atoms, 128 k-points, bands at 5 k-points): 91 s on 16 vCPUs (AMD EPYC).", "Our DFT code, r²SCAN single point with band energies (6 atoms, 180 k-points, bands at 4 k-points): 10 s on 4 vCPUs (Intel Xeon Platinum 8488C).", "Our DFT code, r²SCAN DFPT Γ-point phonons, permittivity and Born charges with their ground state (6 atoms, 160 k-points, further k-points of its own for the field's response): 82 s on 4 vCPUs (AMD EPYC 9R45).", "pydefect, finite-size charge corrections, 38 runs: 2 to 3 s each on 4 vCPUs, summing to 93 s.", "Our DFT code, r²SCAN relaxation of a supercell's atoms, to compare its spins, 4 runs (47 atoms, 1 k-point): from 2.4 min (3 steps) to 14 min (spin-polarised, 10 steps) on 4 vCPUs (Intel Xeon), summing to 29 min.", "Our DFT code, HSE06 single point of a supercell, to compare its spins, 6 runs (47 atoms, 1 k-point): from 4.1 min to 8.8 min (spin-polarised) on 4 vCPUs (Intel Xeon), summing to 41 min.", "Our DFT code, HSE06 single point of the perfect supercell for the step to the valence-band top (48 atoms, 1 k-point): 20 s on 16 vCPUs (Intel Xeon).", "Our DFT code, HSE06 single point with band edges for the step to the valence-band top (6 atoms, 120 k-points): 10 s on 16 vCPUs (Intel Xeon).", "Its runs, timed or not, include those on the perfect crystal, and the semilocal search for the defect's structures."]}}